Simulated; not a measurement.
{"formula": "Cu3Ag", "space_group": "C2/m", "property": "orbital make-up of the electronic states", "method": {"name": "r²SCAN, with Löwdin's projections of the states", "program": "our DFT code", "known_error": "In our tests on 61 crystals, our DFT code and VASP agreed within 0.05 eV on a centre and 1 point on a share nine times in ten, but another choice of orbitals often changes a share by 10 to 60% of itself, and typically moves a centre by 0.1 eV, or by 0.3 for an early metal's d and 0.7 for a metal's p."}, "notes": ["Our DFT code projects the states on free atoms' orbitals, made orthogonal by Löwdin's method, and our own script averages over energy, so counts and shares are approximate.", "A shell's centre is the mean energy of the middle 80% of its filled states, over all its element's atoms, and its marks are the means around their 10% and 90% points. Its count includes its share of the bonds, so a formally empty shell has one too.", "Energies are from the Fermi level, and states are counted down to −12 eV. A shell may have gaps between its marks, so its centre is a mean and needn't be a level. Weight in a distant band can pull a mark far out, and the centre too.", "Densities of states are of both spins, and are converged to about 5%, except beside narrow peaks and in dips. Those at the Fermi level are averaged over about 0.1 eV, so beside a steep edge they take in its tail."], "caution": "Some of these results are doubtful; see the notes after them.", "values": {"filled_shells": {"Cu 3d": {"electrons_per_atom": 9.8, "centre_eV": -2.79, "lower_mark_eV": -4.3, "upper_mark_eV": -1.8}, "Ag 4d": {"electrons_per_atom": 9.8, "centre_eV": -5.34, "lower_mark_eV": -6.6, "upper_mark_eV": -3.1}}, "states_at_the_fermi_level_per_eV_per_atom": 0.29, "mean_states_per_eV_per_atom_in_ranges_from_the_fermi_level": {"−1.5 to 0 eV": 0.32, "−0.3 to 0 eV": 0.28, "0 to 0.3 eV": 0.27, "0 to 1.5 eV": 0.26}, "shares_at_the_fermi_level_percent": {"Cu 3d": 25, "Ag 4d": 4, "the rest": 70}, "states_at_the_fermi_level_per_eV_per_atom_of_its_element": {"Cu 3d": 0.099, "Ag 4d": 0.05}}, "structure": {"cell": {"a": 17.154, "b": 2.679, "c": 4.536, "beta": 93.61}, "sites": [["Cu", "4i", 0.054, 0, 0.1942], ["Cu", "4i", 0.1857, 0, 0.564], ["Cu", "4i", 0.4381, 0, 0.3256], ["Ag", "4i", 0.319, 0, 0.9313]], "relaxed_in": "r²SCAN", "starting_structure": "a calculated one from the Open Quantum Materials Database"}, "ground_state": {"method": "r²SCAN", "program": "our DFT code", "energy_above_hull_meV_per_atom": 103, "magnetic_order": "none"}, "notes_on_the_results": {"notes": ["Within 1.5 eV of the Fermi level the density of states, per eV and atom and averaged over about 0.1 eV, is highest (0.47) at the lower end of that range. Within 1.5 eV of the Fermi level it is lowest (0.24) at +0.80 eV.", "The rest of the states lies in shells that aren't named, such as most elements' outer s, or in no orbital, as between the atoms. At the Fermi level it is so large that the named shells are a poor description. Most metals' empty p shells aren't projected on, so their neighbours' counts and shares take in part of that weight.", "The remaining notes are on the crystal's structure and ground state.", "Another structure of this formula, one from OQMD in space group P4/nmm, lies 45 meV per atom below the crystal."]}, "run_times": {"this_property": ["Our DFT code, r²SCAN single point with density of states (8 atoms, 1,352 k-points, 9,375-point k-mesh for the density of states): 1.8 min on 16 vCPUs (Intel Xeon)."]}}